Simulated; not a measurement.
{"layers_of": "H", "formula": "H", "series": "Only the coverage changes.", "face": "tetragonal MoSi₂(112)", "about": "Part of a network of reactions for the thermal atomic layer deposition of MoSi2 on itself. The slab was cut from the crystal at rev-vdW-DF2's lattice (a = 3.215, c = 7.867 Å), and is 8.3 Å thick, with its lowest 57% of atoms held and Si outermost. In rev-vdW-DF2 it had the lowest surface energy of 19 endings of 9 low-index faces that aren't polar, each in its smallest cell, at chemical potentials midway between those of the film's equilibria with its two neighbouring solids. In rev-vdW-DF2's tests of this slab with Cl, CO and an adatom, a finer k-mesh than the energies' moved an energy of adsorption by up to 0.02 eV (1.8%), a wider cell (where the site was the same) by 0.03 eV (2.3%), and more held layers by 0.09 eV (7.4%), where the percentages are of those energies' mean size. Its outer atoms shift off their symmetric places, in patterns that lie within 0.02 eV a cell of one another. The film is taken to be this form of the crystal, though it may grow in another, or be amorphous.", "method": "Plane-wave PAW DFT in our DFT code. rev-vdW-DF2 made the structures and vibrations, from starts that learned potentials proposed, and r²SCAN+rVV10, optB88-vdW and RPBE are single points on those structures. optB88-vdW is close kin to rev-vdW-DF2, so their agreement shows little. RPBE has no dispersion, so it binds large fragments too weakly, to the slab and to each other. A star marks what is adsorbed. Energies are electronic, with no zero-point energy unless they say so. PET-MAD ran with D3 dispersion. The slab is Mo24Si60, with its lowest 48 atoms held, in a cell of 1.24 nm² by 22.5 Å, with a dipole correction. Its k-mesh is 2×2 shifted for structures and 3×3 for energies, which are extrapolated from a Gaussian smearing of 0.2 eV. Each energy had a search for lower electronic states. rev-vdW-DF2's also tested for a magnet, and the other methods have spin only where it found one. Each layer is the lowest that was found with every copy whole and touching the slab, and with no atom of the slab over about 1.8 Å from its site. It has to repeat with the cell, so an order that doesn't fit is missed. Copies may not come within bonding distance, of about 1.25 single bonds, except by metal, Si or B atoms, or as bare P. Nothing here tests a layer against breaking up, or against a compound of the film.", "known_errors": ["Against 9 binding energies of H, O and small molecules on Ru, Rh and Ir, derived from measurements, the mean absolute error was 0.33 eV (29% of the mean size) in rev-vdW-DF2, 0.49 (43%) in r²SCAN+rVV10, 0.33 (29%) in optB88-vdW and 0.29 (25%) in RPBE. In rev-vdW-DF2, all of them were too strong. RPBE's error is mostly that of NH₃ and two alkanes, which it binds too weakly or not at all. In rev-vdW-DF2, 7 differences between them of over 0.2 eV (0.61 on average) were 25% off, and 100% had the right sign. So rev-vdW-DF2 missed our pass mark (0.2 eV and 25%, with differences under 50% off and 85% right in sign). Trends between faces are barely tested. No measured case had a halogen, a precursor or a large ligand, or was on Mo or a compound.", "Against the 7 densest layers seen in vacuum on Ru and Rh, the mean absolute error was 0.10 of a layer (17% of the mean size) in rev-vdW-DF2, 0.14 (23%) in r²SCAN+rVV10, 0.10 (17%) in optB88-vdW and 0.08 (14%) in RPBE. Ours end where one more molecule binds by under 30 kT, partly at assumed temperatures, and Cl's and Br's were 56% and 31% too dense in rev-vdW-DF2, though slow sticking may limit the measured ones. Against 2 measured falls of binding with coverage on Ru, the mean absolute error was 0.18 eV (41% of the mean size) in rev-vdW-DF2, 0.15 (34%) in r²SCAN+rVV10, 0.18 (40%) in optB88-vdW and 0.07 (16%) in RPBE. So rev-vdW-DF2 met our pass mark (20% in the layers, and 0.2 eV and 50% in the falls). No measured case was of a large ligand, or on Mo or a compound.", "For 42 random fragments and faces, a search twice as long from another seed differed by 0.010 eV a copy on average over 216 counts (4% of their mean change with coverage), and 0.24 at worst, where no atom of the slab had moved by over 0.8 Å. Where one had, it was 0.037 eV a copy on average over 69 counts (11% of their mean change with coverage), and 0.23 at worst.", "In 54 random cases with no spin in the narrower cells, VASP's r²SCAN+rVV10 gave the changes in a copy's mean energy with coverage within 0.011 eV of this program's on average (2.4% of their mean size), and 0.05 eV at worst."], "search": "At each count the learned potential PET-MAD began 64 to 112 relaxations, of ordered and random arrangements and of changes to the lowest. Another learned potential also ranked the lowest, with short anneals. DFT relaxed up to 7 of each count, and a lower one may exist.", "reaction": "½ H2(g) → H*", "how_to_read": "A further copy's energy is the mean for those added since the row before. Structures have z from the clean slab's highest atom. Only the last listed copy vibrates, with everything else still, and it needn't be a typical one.", "clean_face_in_rev-vdW-DF2": {"sides_Å": [[12.86, 0.0], [-3.22, 9.64]], "repeats_of_its_smallest_cell": 6, "work_function_eV": 4.58, "highest_atoms_Å": "Si 4.80 4.79 -1.60; Si 8.02 1.57 -1.60; Si 11.23 4.79 -1.60; Si 1.59 1.57 -1.60; Si 1.59 8.00 -1.60; Si 8.01 8.00 -1.60; Mo 7.24 4.02 -1.16; Mo 10.45 0.81 -1.16; Mo 0.81 4.02 -1.16; Mo 4.02 0.81 -1.16; Mo 4.02 7.24 -1.16; Mo -2.41 7.24 -1.16; Si 6.43 6.37 -0.47; Si 9.65 3.15 -0.47; Si 0.00 6.37 -0.47; Si 3.22 3.15 -0.47; Si 3.21 9.58 -0.47; Si 9.64 9.58 -0.47; Si 5.81 2.31 0.00; Si 5.81 8.74 0.00; Si -0.62 2.31 0.00; Si -0.62 8.74 0.00; Si 2.60 5.52 0.00; Si 9.03 5.52 0.00"}, "layers": [{"copies": 1, "per_nm²": 0.8, "each_further_copy_eV": {"rev-vdW-DF2": -0.52, "r²SCAN+rVV10": -0.63, "optB88-vdW": -0.54, "RPBE": -0.47, "range": "0.16 eV, 30% of their mean size (0.11 eV without RPBE)", "signs": "agree"}, "in_rev-vdW-DF2": {"copies_by_their_bonds": {"H to 1 Si": 1}, "bonds_to_the_slab_Å": {"H–Si": "1.51"}, "mean_bader_charge_e": -0.62, "work_function_eV": 4.61, "largest_move_of_a_slab_atom_Å": 0.15, "the_last_copy's_wavenumbers_cm-1": "502 568 2010", "structure_Å": "H -0.69 2.32 1.65"}}, {"copies": 3, "per_nm²": 2.4, "each_further_copy_eV": {"rev-vdW-DF2": -0.44, "r²SCAN+rVV10": -0.5, "optB88-vdW": -0.46, "RPBE": -0.4, "range": "0.10 eV, 22% of their mean size (0.06 eV without RPBE)", "signs": "agree"}, "mean_of_all_copies_eV": {"rev-vdW-DF2": -0.47, "r²SCAN+rVV10": -0.54, "optB88-vdW": -0.48, "RPBE": -0.42}, "in_rev-vdW-DF2": {"copies_by_their_bonds": {"H to 1 Si": 3}, "bonds_to_the_slab_Å": {"H–Si": "1.51"}, "to_the_nearest_other_copy_Å": "4.55 to 4.58", "mean_bader_charge_e": -0.62, "work_function_eV": 4.74, "largest_move_of_a_slab_atom_Å": 0.18, "the_last_copy's_wavenumbers_cm-1": "503 567 2007", "structure_Å": "H 5.67 8.80 1.65; H 8.91 5.57 1.65; H 2.47 5.56 1.66"}}, {"copies": 6, "per_nm²": 4.8, "each_further_copy_eV": {"rev-vdW-DF2": -0.3, "r²SCAN+rVV10": -0.35, "optB88-vdW": -0.3, "RPBE": -0.23, "range": "0.12 eV, 41% of their mean size (0.05 eV without RPBE)", "signs": "agree"}, "mean_of_all_copies_eV": {"rev-vdW-DF2": -0.38, "r²SCAN+rVV10": -0.44, "optB88-vdW": -0.39, "RPBE": -0.33}, "in_rev-vdW-DF2": {"copies_by_their_bonds": {"H to 1 Si": 5, "H to 1 Mo and 1 Si": 1}, "bonds_to_the_slab_Å": {"H–Mo": "1.76", "H–Si": "1.50 to 1.89"}, "to_the_nearest_other_copy_Å": "2.22 to 4.54", "mean_bader_charge_e": -0.58, "work_function_eV": 4.86, "largest_move_of_a_slab_atom_Å": 0.25, "the_last_copy_is_bonded": "H to 1 Si", "the_last_copy's_wavenumbers_cm-1": "483 604 2015", "structure_Å": "H -0.77 8.79 1.65; H 3.68 6.95 0.60; H 2.42 5.46 1.67; H 8.84 5.60 1.66; H 5.66 2.36 1.66; H 5.66 8.81 1.66"}}, {"copies": 9, "per_nm²": 7.3, "each_further_copy_eV": {"rev-vdW-DF2": -0.28, "r²SCAN+rVV10": -0.34, "optB88-vdW": -0.26, "RPBE": -0.18, "range": "0.16 eV, 60% of their mean size (0.08 eV without RPBE)", "signs": "agree"}, "mean_of_all_copies_eV": {"rev-vdW-DF2": -0.35, "r²SCAN+rVV10": -0.41, "optB88-vdW": -0.35, "RPBE": -0.28}, "in_rev-vdW-DF2": {"copies_by_their_bonds": {"H to 1 Si": 6, "H to 1 Mo and 1 Si": 3}, "bonds_to_the_slab_Å": {"H–Mo": "1.76", "H–Si": "1.50 to 1.88"}, "to_the_nearest_other_copy_Å": "2.22 to 4.47", "mean_bader_charge_e": -0.53, "work_function_eV": 4.85, "largest_move_of_a_slab_atom_Å": 0.19, "the_last_copy_is_bonded": "H to 1 Mo and 1 Si", "the_last_copy's_wavenumbers_cm-1": "391 666 1735", "structure_Å": "H 8.94 5.54 1.66; H 5.73 2.32 1.66; H -0.70 8.75 1.66; H 5.72 8.63 1.66; H 2.51 5.41 1.66; H -0.70 2.20 1.66; H 3.73 6.93 0.59; H 13.37 3.71 0.59; H 10.16 0.50 0.59"}}, {"copies": 12, "per_nm²": 9.7, "each_further_copy_eV": {"rev-vdW-DF2": -0.31, "r²SCAN+rVV10": -0.39, "optB88-vdW": -0.28, "RPBE": -0.2, "range": "0.19 eV, 64% of their mean size (0.11 eV without RPBE)", "signs": "agree"}, "mean_of_all_copies_eV": {"rev-vdW-DF2": -0.34, "r²SCAN+rVV10": -0.41, "optB88-vdW": -0.33, "RPBE": -0.26}, "in_rev-vdW-DF2": {"copies_by_their_bonds": {"H to 1 Si": 6, "H to 1 Mo and 1 Si": 6}, "bonds_to_the_slab_Å": {"H–Mo": "1.76", "H–Si": "1.50 to 1.90"}, "to_the_nearest_other_copy_Å": "2.23", "mean_bader_charge_e": -0.48, "work_function_eV": 4.74, "largest_move_of_a_slab_atom_Å": 0.21, "the_last_copy_is_bonded": "H to 1 Mo and 1 Si", "the_last_copy's_wavenumbers_cm-1": "403 665 1726", "structure_Å": "H -0.69 2.20 1.66; H 8.95 5.42 1.67; H 5.73 8.63 1.66; H 5.74 2.20 1.67; H 2.52 5.42 1.66; H -0.70 8.63 1.67; H 3.83 6.87 0.59; H 3.84 0.44 0.59; H 0.62 3.66 0.59; H 10.26 6.87 0.59; H 10.27 0.44 0.59; H 7.05 3.65 0.59"}}, {"copies": 15, "per_nm²": 12.1, "each_further_copy_eV": {"rev-vdW-DF2": 0.1, "r²SCAN+rVV10": 0.07, "optB88-vdW": 0.09, "RPBE": 0.25, "range": "0.18 eV, 141% of their mean size (0.03 eV without RPBE)", "signs": "agree"}, "mean_of_all_copies_eV": {"rev-vdW-DF2": -0.25, "r²SCAN+rVV10": -0.31, "optB88-vdW": -0.25, "RPBE": -0.16}, "in_rev-vdW-DF2": {"copies_by_their_bonds": {"H to 1 Si": 8, "H to 1 Mo and 1 Si": 5, "H to 1 Mo": 2}, "bonds_to_the_slab_Å": {"H–Mo": "1.75 to 1.83", "H–Si": "1.50 to 1.89"}, "to_the_nearest_other_copy_Å": "2.20 to 2.79", "mean_bader_charge_e": -0.5, "work_function_eV": 4.63, "largest_move_of_a_slab_atom_Å": 0.72, "the_last_copy_is_bonded": "H to 1 Si", "the_last_copy's_wavenumbers_cm-1": "572 739 1968", "structure_Å": "H 3.65 0.51 0.58; H 0.33 3.76 0.57; H 12.28 2.10 1.70; H -0.65 8.58 1.68; H 10.30 6.88 0.60; H 10.36 0.24 0.55; H 7.30 7.18 0.38; H 5.54 2.51 1.65; H 2.50 5.45 1.67; H 5.32 9.12 1.68; H 8.91 5.42 1.60; H 3.63 7.11 0.61; H 7.90 3.06 0.27; H 6.61 4.93 0.35; H 2.63 2.65 1.48"}}, {"copies": 18, "per_nm²": 14.5, "mean_of_all_copies_eV": {"rev-vdW-DF2": -0.18, "r²SCAN+rVV10": -0.22, "optB88-vdW": -0.18, "RPBE": -0.07}, "in_rev-vdW-DF2": {"copies_by_their_bonds": {"H to 1 Si": 10, "H to 1 Mo and 1 Si": 7, "H to 1 Mo": 1}, "bonds_to_the_slab_Å": {"H–Mo": "1.75 to 1.94", "H–Si": "1.50 to 1.84"}, "to_the_nearest_other_copy_Å": "2.02 to 2.91", "mean_bader_charge_e": -0.56, "work_function_eV": 4.79, "largest_move_of_a_slab_atom_Å": 1.38, "the_last_copy_is_bonded": "H to 1 Mo and 1 Si", "the_last_copy's_wavenumbers_cm-1": "527 1024 1499", "structure_Å": "H 6.78 3.84 0.58; H 8.06 1.96 1.61; H 11.82 2.59 1.69; H 0.55 5.26 0.24; H 4.95 5.05 1.59; H -0.73 8.88 1.62; H 9.60 0.95 0.44; H 5.70 2.22 1.66; H 5.88 8.63 1.68; H 1.58 8.31 1.60; H 2.60 5.51 1.63; H 4.06 7.12 0.71; H 0.89 0.72 0.43; H 3.72 1.94 0.28; H 2.37 7.30 -0.39; H 8.26 9.84 0.32; H 8.82 5.60 1.69; H -2.85 8.05 0.36"}}, {"copies": 21, "per_nm²": 16.9, "mean_of_all_copies_eV": {"rev-vdW-DF2": -0.13, "r²SCAN+rVV10": -0.17, "optB88-vdW": -0.13, "RPBE": -0.02}, "in_rev-vdW-DF2": {"copies_by_their_bonds": {"H to 1 Si": 10, "H to 1 Mo and 1 Si": 9, "H to 2 Si": 1, "H to 1 Mo": 1}, "bonds_to_the_slab_Å": {"H–Mo": "1.75 to 1.90", "H–Si": "1.50 to 1.85"}, "to_the_nearest_other_copy_Å": "2.01 to 2.75", "mean_bader_charge_e": -0.54, "work_function_eV": 4.35, "largest_move_of_a_slab_atom_Å": 1.42, "the_last_copy_is_bonded": "H to 1 Si", "the_last_copy's_wavenumbers_cm-1": "565 744 2008", "structure_Å": "H 5.78 8.73 1.71; H 9.60 1.52 0.36; H 4.01 7.12 0.76; H 7.98 2.03 1.71; H 4.91 0.06 0.27; H 5.62 2.20 1.59; H 2.33 7.38 -0.32; H 11.30 0.03 0.36; H 4.98 5.06 1.63; H 2.61 5.42 1.67; H 6.67 3.90 0.58; H 12.01 2.35 1.65; H 8.67 5.64 1.72; H 3.47 1.84 0.32; H -0.70 8.70 1.64; H 10.61 3.74 0.55; H 1.09 5.44 -0.08; H 0.71 0.78 0.51; H 10.06 7.12 0.64; H 1.51 3.30 0.33; H -0.71 5.67 1.52"}}, {"copies": 24, "per_nm²": 19.4, "mean_of_all_copies_eV": {"rev-vdW-DF2": -0.09, "r²SCAN+rVV10": -0.14, "optB88-vdW": -0.1, "RPBE": 0.01}, "in_rev-vdW-DF2": {"copies_by_their_bonds": {"H to 1 Si": 13, "H to 1 Mo": 4, "H to 2 Si": 4, "H to 1 Mo and 1 Si": 3}, "bonds_to_the_slab_Å": {"H–Mo": "1.73 to 1.82", "H–Si": "1.50 to 1.90"}, "to_the_nearest_other_copy_Å": "2.00 to 2.34", "mean_bader_charge_e": -0.55, "work_function_eV": 4.85, "largest_move_of_a_slab_atom_Å": 0.82, "the_last_copy_is_bonded": "H to 2 Si", "the_last_copy's_wavenumbers_cm-1": "727 1141 1283", "structure_Å": "H 9.05 9.09 1.58; H 3.62 7.07 0.58; H 2.50 2.63 1.52; H 5.79 5.71 1.56; H 0.44 3.77 0.60; H 6.55 1.55 1.41; H 7.18 9.35 0.31; H 2.57 8.98 1.46; H 3.65 0.54 0.64; H 0.55 7.36 0.36; H -0.82 2.22 1.63; H 10.16 6.79 0.59; H 2.37 5.50 1.67; H -0.84 8.67 1.70; H 9.82 1.73 0.35; H 3.72 4.19 0.31; H 4.94 3.16 1.51; H 5.36 9.10 1.58; H 10.39 3.93 0.51; H -0.69 5.81 1.52; H 7.07 3.56 0.62; H 8.59 5.68 1.69; H 7.26 7.05 0.37; H 0.64 0.92 0.37"}}, {"copies": 29, "per_nm²": 23.4, "mean_of_all_copies_eV": {"rev-vdW-DF2": 0.01, "r²SCAN+rVV10": -0.02, "optB88-vdW": 0.0, "RPBE": 0.13}, "in_rev-vdW-DF2": {"copies_by_their_bonds": {"H to 1 Si": 14, "H to 1 Mo and 1 Si": 9, "H to 2 Si": 4, "H to 1 Mo": 2}, "bonds_to_the_slab_Å": {"H–Mo": "1.75 to 1.80", "H–Si": "1.50 to 1.82"}, "to_the_nearest_other_copy_Å": "1.87 to 2.35", "copies_under_a_slab_atom": 2, "mean_bader_charge_e": -0.55, "work_function_eV": 4.32, "largest_move_of_a_slab_atom_Å": 1.67, "the_last_copy_is_bonded": "H to 1 Mo and 1 Si", "the_last_copy's_wavenumbers_cm-1": "530 1103 1624", "structure_Å": "H 11.63 1.15 0.05; H 10.29 4.08 0.55; H 8.16 2.11 1.64; H 12.21 2.36 1.73; H 6.60 8.16 1.56; H 0.74 0.92 0.41; H 8.98 8.98 1.44; H 8.45 5.09 -0.53; H 6.79 4.01 0.55; H 8.94 5.65 1.76; H -1.56 5.58 1.92; H 5.78 2.25 1.65; H 7.39 6.84 0.49; H 0.31 4.25 0.61; H 1.73 2.43 1.91; H 3.98 7.39 0.85; H 2.04 5.17 -0.53; H 10.88 8.46 0.01; H 5.20 2.05 -0.70; H 3.73 1.06 0.67; H 1.70 8.76 1.85; H 2.38 7.29 -0.43; H -0.69 8.85 1.75; H 3.94 3.92 0.54; H 5.12 5.39 1.91; H 0.57 7.22 0.61; H 2.71 5.50 1.77; H 8.03 -0.11 1.70; H 6.46 10.34 0.54"}}], "denser_layers": "The search stopped at our limit of 24 copies a nm². The last rows may lie past any real saturation.", "lower_structures": ["In rev-vdW-DF2, with 29 in the cell, a start in which one of the slab's atoms left its site ended 1.16 eV a cell lower, so that layer is at best metastable."], "whether_the_methods_agree_on_further_copies": {"margin_eV": 0.05, "on_each_member's_sign": {"agree": 6, "disagree": 0}, "on_each_pair's_order": {"agree": 12, "disagree": 0, "too_close_to_tell": 3}}, "doubts": ["Some of these results are doubtful; see the notes after them."], "notes_on_the_results": {"doubts": ["With 18, 21, 24, 29 in the cell, atoms of the slab move by up to 1.7 Å, which the listed structures don't show. So those energies include a lifting of atoms or a rebuilding of the face, which wasn't searched for itself. They can lie several eV a cell above the lowest, so no further copy's energy is listed between such a row and the next."]}, "run_times": ["a search for a fragment's layers with the learned potential PET-MAD (113 atoms): 2,880 s on 16 vCPUs (AMD EPYC).", "anneals by molecular dynamics, and relaxations with a learned potential, and not DFT, 10 runs (85 to 113 atoms): 92 to 150 s each on one shared H100.", "relaxations with a learned potential, and not DFT, 10 runs (85 to 113 atoms): 1 to 3 s each on one shared H100.", "rev-vdW-DF2 relaxation of a slab in our DFT code, 42 runs (84 to 113 atoms): 23 to 198 s each on 16 vCPUs (AMD EPYC, Intel Xeon).", "rev-vdW-DF2 single point on a slab in our DFT code, with a search for lower electronic states, 12 runs (84 to 113 atoms): 14 to 245 s each on 16 vCPUs (AMD EPYC, Intel Xeon).", "r²SCAN+rVV10 single point on a slab in our DFT code, with a search for lower electronic states, 11 runs (84 to 113 atoms): 67 to 222 s each on 16 vCPUs (AMD EPYC, Intel Xeon).", "optB88-vdW single point on a slab in our DFT code, with a search for lower electronic states, 11 runs (84 to 113 atoms): 23 to 36 s each on 16 vCPUs (AMD EPYC).", "RPBE single point on a slab in our DFT code, with a search for lower electronic states, 11 runs (84 to 113 atoms): 15 to 35 s each on 16 vCPUs (AMD EPYC).", "rev-vdW-DF2 force constants of an adsorbate by finite differences in our DFT code, 10 runs (85 to 113 atoms): 50 to 72 s each on 16 vCPUs (AMD EPYC)."]}